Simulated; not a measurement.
{"formula": "Zr4GeN2", "space_group": "Cmcm", "property": "surface energy and work function", "of": {"face": "(0 0 1)", "terminations": ["ZrGe, with Zr at 1.65 Å beneath it as cut", "Zr, with N at 0.50 Å beneath it as cut"]}, "method": {"name": "r²SCAN on a slab", "program": "dft", "known_error": "In our r²SCAN tests, work functions were 0.2 eV too low on average and up to 0.7 (37 faces of 16 crystals), and five elements' mean surface energies within 21% of measurement; compounds' are untested."}, "notes": ["The surface stress is rough: in our test on one face of a metal, it went from 0.8 to 1.9 N/m with the mesh and the thickness.", "The cut breaks 26.3 Zr–Zr (3.16 to 3.45 Å), 15.8 Zr–Ge (2.76 to 3.11 Å) and 5.3 Zr–N (2.24 Å) bonds per nm², for the two new faces together.", "The slab's two sides differ, so its energy and stress are their means, and any pair of numbers is in the order of the terminations.", "The slab is bare and stoichiometric. A learned potential (PET-OMat) chose its cut and starting positions, from which r²SCAN relaxed it, with its middle held. A reconstruction may have been missed, and no other thickness was tried."], "structure": {"cell": {"a": 3.462, "b": 10.982, "c": 11.467}, "sites": [["Zr", "4a", 0, 0, 0], ["Zr", "4c", 0, 0.4246, 0.25], ["Zr", "8f", 0, 0.2638, 0.606], ["Ge", "4c", 0, 0.1101, 0.25], ["N", "8f", 0, 0.3671, 0.0628]], "relaxed_in": "r²SCAN", "starting_structure": "a calculated one from the Alexandria database", "slab": {"atoms": 14, "thickness_A": 11.5, "surface_cell": {"a": 3.46, "b": 5.76, "gamma": 72.5}}}, "values": {"mean_surface_energy_J_per_m2": 1.98, "work_function_eV": [3.68, 3.49], "mean_tensile_surface_stress_averaged_over_directions_N_per_m": 2.7, "outer_atoms_move_out_from_slab_middle_A": [{"Zr": -0.17, "Ge": 0.04}, {"Zr": -0.04}]}, "ground_state": {"method": "r²SCAN", "program": "dft", "energy_above_hull_meV_per_atom": 71, "magnetic_order": "none"}, "notes_on_the_results": {"notes": ["Another cut of this face gives 2.03 J/m²."]}, "run_times": {"this_property": ["The learned potential PET-OMat, first guess at the structure, which DFT may not use (14 atoms): 13 s on 4 vCPUs (AMD EPYC).", "The learned potential PET-OMat, screening and relaxations of candidate slabs, 3 runs (at most 112 atoms): from 32 s (1 face) to 5.3 min (14 faces) on 16 vCPUs, summing to 6.4 min.", "r²SCAN relaxation in a fixed cell, 4 runs (cell with vacuum, 6 steps): from 30 s (14 atoms, 121 k-points) to 2.0 min (70 atoms, 20 k-points) on 16 vCPUs, summing to 5.1 min.", "r²SCAN single point, 7 runs: from 30 s (14 atoms, 256 k-points, cell with vacuum) to 61 s (14 atoms, 950 k-points) on 16 vCPUs, summing to 5.8 min.", "r²SCAN single point (14 atoms, 1,040 k-points): 99 s on 4 vCPUs (Intel Xeon 6975P-C).", "Together these used 4.7 vCPU-hours.", "These runs were for 4 cuts of its faces together."]}}